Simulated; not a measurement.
{"formula": "Rb2Mg(SO4)2·6H2O", "space_group": "P2_1/c", "property": "spin–orbit splittings at the band edges", "method": {"name": "r²SCAN with spin–orbit coupling", "program": "dft", "known_error": "In our tests on 11 semiconductors with no atom heavier than tellurium, r²SCAN's split-off energies were typically 5% under the measured ones (in Carrier and Wei, arXiv:cond-mat/0403409), while its gaps are usually too narrow, and its spin splittings have had only one test against measurement (Sakano et al., arXiv:1205.3005)."}, "notes": ["The bands, and so the gap, were made self-consistent with spin–orbit coupling, with no atom moved.", "The crystal has an inversion, which with time reversal keeps every level twofold, so no band's spins are split.", "Coordinates of k are in the reciprocal axes of the conventional cell.", "The remaining notes are on the crystal's structure and ground state.", "The gap in r²SCAN is typically 20 to 30% too narrow, by our tests."], "values": {"r²SCAN_gap_without_the_coupling_eV": 5.86, "r²SCAN_gap_with_the_coupling_eV": 5.86, "valence_top_at": "near k = (0.42, 0, −0.5)", "conduction_bottom_at": "Γ", "valence_spin_splitting_meV": 0, "valence_spin_splitting_coefficient_α_eV_Å": 0, "conduction_spin_splitting_meV": 0, "conduction_spin_splitting_coefficient_α_eV_Å": 0}, "structure": {"cell": {"a": 6.224, "b": 12.393, "c": 9.177, "beta": 105.71}, "sites": [["Rb", "4e", 0.343, 0.1514, 0.6292], ["Mg", "2a", 0, 0, 0], ["H", "4e", 0.013, 0.6869, 0.6485], ["H", "4e", 0.0754, 0.5976, 0.7728], ["H", "4e", 0.0871, 0.127, 0.2428], ["H", "4e", 0.3193, 0.0932, 0.2157], ["H", "4e", 0.3269, 0.6428, 0.5256], ["H", "4e", 0.3416, 0.5602, 0.401], ["S", "4e", 0.2726, 0.6383, 0.0973], ["O", "4e", 0.017, 0.1115, 0.8308], ["O", "4e", 0.0601, 0.6764, 0.1247], ["O", "4e", 0.1626, 0.1104, 0.1649], ["O", "4e", 0.2268, 0.5747, 0.9562], ["O", "4e", 0.2955, 0.5673, 0.4944], ["O", "4e", 0.3944, 0.5686, 0.2252], ["O", "4e", 0.4163, 0.7323, 0.0885]], "relaxed_in": "r²SCAN", "starting_structure": "a measured one from the Crystallography Open Database"}, "ground_state": {"method": "r²SCAN", "program": "dft", "energy_above_hull_meV_per_atom": 0, "magnetic_order": "none"}, "notes_on_the_results": {"notes": ["Without the coupling, neither edge is a threefold level that lies clear of the other bands, so no split-off energy is given."]}, "run_times": {"this_property": ["r²SCAN+SOC single point with band energies (62 atoms, 12 k-points, with a search for the band edges over many further k-points): 30 s on 16 vCPUs (AMD EPYC)."]}}